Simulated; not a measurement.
{"reaction": "[Te(OH)₆] + 2 e⁻ ⇌ [TeO₃]²⁻ + 3 H₂O", "what": "Reduction of Te(VI) with only water's ligands, at a net charge of 0, to Te(IV), with no proton", "about": "An equilibrium in water at 25 °C and infinite dilution, of the sort that decides what wet etches, cleans and polishes dissolve and keep in solution. A complex here has one central atom, and is given in its lowest form found, with whatever number of bound waters that has. Ions and ligands are crossed to fill series, so many of these species would really precipitate, polymerise or react further, or form too slowly to be seen, and none of that is considered.", "series": ["Reduction of M(VI) with only water's ligands, at a net charge of 0, to M(IV), with no proton", "Reduction of Te(VI) with only water's ligands, at a net charge of q, to Te(IV), with no proton"], "method": {"solvent": "There are two models of the water, both inside a continuum. The fuller one gives each solute 12 explicit outer waters, beyond any that are bound to its centre. The other has no outer waters. The continuum has no hydrogen bonds, and hydrates small or highly charged ions too weakly, so without outer waters a reaction that neutralises charge is often too favourable by many powers of ten.", "structures": "The learned potential OrbMol-v2, with a cheap continuum and corrections from DFT, searched the number of bound waters, the donors, the protons' places, the shape and the conformation. The lowest forms were then relaxed in B3LYP-D4 by PySCF, in C-PCM water with SMD's radii, with def2-SVP on H to F, def2-TZVP on heavier atoms (less the main groups' f functions), and diffuse functions on N, chalcogens and halogens. They were ranked by their free energy in ωB97M-V, the main method, less 8 kJ/mol for each bound water, which is our estimate of its gain from outer waters. The lowest was given outer waters, as were any close second and any likely form with one or two more bound waters, which may last only among outer ones. The lowest of those was then taken, by that method and the potential's vibrations, or by DFT's own where those were in doubt. It's used in every method. The model with no outer waters uses the form from which that cluster was begun, which needn't be its own lowest. Except under its clusters, a species is described below as it is with no outer waters.", "outer_waters": "The learned potential searched about 250 arrangements of the outer waters on that form, and B3LYP-D4 relaxed the whole of the likeliest cluster in which the solute keeps its protons and ligands. Its vibrations are from one-sided differences of DFT's forces, less the potential's estimate of their anharmonic error. A solute X has the chemical potential of X(H₂O)₁₂, less that of (H₂O)₁₂ at a twelfth of the liquid's concentration. One minimum so stands for the liquid's many arrangements. Bound waters may come off as it relaxes, which leaves more than 12 outer ones, and those further ones are subtracted at water's own chemical potential. The solute's conformation isn't searched again among the waters, so it may keep an inner hydrogen bond that they would really open. A free ligand, or an ion with only water's ligands, usually has the mean of two or three independent searches. Any CCSD(T) value with outer waters is ωB97M-V's, plus what CCSD(T) changes in the reaction without them, in which each proton is for this counted as H₃O⁺ less H₂O. There is none if a species has another form among the waters.", "free_energies": "All methods share the terms for nuclear motion: a rigid rotor with B3LYP-D4's unscaled harmonic vibrations, from differences of its forces, with Grimme's free-rotor entropy for modes under about 100 cm⁻¹. Small imaginary wavenumbers, which waters' nearly free turns often give, count as real. The terms include the spin's multiplicity and the symmetry number, which for a complex and its clusters is that of its donors on the nearest ideal polyhedron, halved if it's chiral and its ligand isn't. A linear complex has the whole molecule's, if that is larger. Other forms, conformers and orbital degeneracy aren't counted. Solutes are at 1 mol/L, and water is the pure liquid.", "energies": "Final energies are single points by PySCF, in the def2-TZVPD basis with density fitting, in SMD's continuum of water at 25 °C, with SMD18's radii for Br and I and at least 2 Å for each metal. Elements past Kr have def2's scalar-relativistic core potentials, and there is no other relativity, no spin–orbit coupling and no counterpoise correction. The second continuum is C-PCM, with 1.2 times the van der Waals radii (1.32 Å for H, and at least 2.4 Å for metals) and no surface tensions. The values in a vacuum are on the same structures. There most ions with two or more negative charges don't bind their last electrons, which only the basis holds in. CCSD(T) is a composite estimate of its basis limit in a vacuum, with ωB97M-V's solvation energy added: Hartree–Fock in quadruple zeta, MP2's correlation extrapolated from triple and quadruple zeta (both by PySCF), and Psi4's DLPNO-CCSD(T) less its local MP2 in triple zeta, with its normal cut-offs, but for a tight one on pairs and looser ones on triples. The bases are jun-cc-pV(n+d)Z for H, B to F and Al to Cl, cc-pwCVnZ for the d block, and aug-cc-pwCVnZ less its highest diffuse shell for the heavier p block, with core potentials from Cu on. The d block's outer cores and the heavier p block's d shells are correlated, and other cores are frozen. On 14 small reactions of ours, the local approximation was 0.014 eV (0.6% of their mean size) from canonical CCSD(T) on average, and at most 0.04 eV (3%), and bound every complex a little too weakly.", "water": "With outer waters, a water molecule's chemical potential is the step from (H₂O)₁₂ to (H₂O)₁₃, by the means of about 16 searches of each. Without them, it's that of one molecule in the continuum, at 55.34 mol/L.", "protons": "With outer waters, the proton's chemical potential is calculated, as the step from (H₂O)₁₂ to H⁺(H₂O)₁₂. Without them it isn't calculated: its hydration free energy is −1112.5 kJ/mol, which Tissandier and colleagues derived from measurements (as given by Kelly, Cramer and Truhlar, J. Phys. Chem. B 111, 408).", "electrons": "The electron is at the standard hydrogen electrode, with H₂ gas at 1 bar calculated in the same method.", "properties": "Charges, spins and Wiberg's bond orders are of ωB97M-V's orbitals in SMD, in intrinsic atomic orbitals that are built on the free atoms' Hartree–Fock orbitals. The frontier levels are that calculation's too, where the lowest empty one is often a diffuse state, and the dipole is about the centre of mass.", "tests": "Of 464 species that were searched again with twice the starts, 13 came out over 14 kJ/mol lower with outer waters, which is 2.5 powers of ten in a constant, and 13 as much higher. The largest fall was 25 kJ/mol. Of 925 searches of outer waters on ions that had several, 1 ended over 25 kJ/mol above their middle one, or the lower of two. Such a stray is left out, but wouldn't be noticed in a complex with a ligand, which nearly always has only one. In 189 reactions with no outer waters, ωB97M-V/def2-QZVPPD was 2.9 kJ/mol from the main method on average (4.2% of their free energies' mean size). In 189 reactions with no outer waters, ωB97M-V by Psi4 was 0.9 kJ/mol from the main method on average (1.3% of their free energies' mean size).", "runs": "The runs below include those on rival forms, whose warnings needn't apply to the forms that are used."}, "results": [{"model": "with 12 outer waters", "equation": "[Te(OH)₆] + 2 e⁻ ⇌ [TeO₃]²⁻ + 3 H₂O", "known_error": "Against 76 potentials that were measured, or follow from measured constants, ωB97M-V's values with 12 outer waters were 0.20 V off on average (34% of their mean size), with a mean error of +0.12. The other methods' average misses were: PBE0-D3(BJ) 0.19, r²SCAN-D4 0.31, CCSD(T) 0.08 (on 12). Between like-charged cases that differ only in the ion or the ligand, the 104 changes were off by 35% of their measured mean size, and 96% of the 83 of 0.2 V or more had the right sign. Within one oxidation state, the 46 changes were off by 14% of their measured mean size, and 100% of the 35 of 0.2 V or more had the right sign. The check of ωB97M-V, whose marks were 0.3 V, 50% and 85%, was passed. For the 2 with this case's charges, the mean error was −0.18. For the 47 with only water's ligands, the mean error was +0.14, with a standard deviation of 0.27. Too few have this ion to give an error for those.", "scatter": "Independent searches of one solute's outer waters scatter by about 6 kJ/mol, which here is a standard deviation of about 0.03 in the value.", "standard potential against the hydrogen electrode, in V": {"ωB97M-V": 0.43, "PBE0-D3(BJ)": 0.59, "r²SCAN-D4": 0.45, "CCSD(T)": 0.54}, "agreement": "The 4 methods agree in sign, and span 0.16, or 37% of ωB97M-V's value. They share the structures and the model of the water, whose errors aren't in that spread."}, {"model": "with no outer waters", "equation": "[Te(OH)₆] + 2 e⁻ ⇌ [TeO₃]²⁻ + 3 H₂O", "known_error": "Against 76 potentials that were measured, or follow from measured constants, ωB97M-V's values with no outer waters were 0.47 V off on average (83% of their mean size), with a mean error of +0.43. The other methods' average misses were: PBE0-D3(BJ) 0.36, r²SCAN-D4 0.27, LC-ωPBE-D3(BJ) 0.44, CCSD(T) 0.29 (on 12). Between like-charged cases that differ only in the ion or the ligand, the 104 changes were off by 29% of their measured mean size, and 99% of the 83 of 0.2 V or more had the right sign. Within one oxidation state, the 46 changes were off by 18% of their measured mean size, and 100% of the 35 of 0.2 V or more had the right sign. The check of ωB97M-V, whose marks were 0.3 V, 50% and 85%, was missed. For the 2 with this case's charges, the mean error was −0.12. For the 47 with only water's ligands, the mean error was +0.43, with a standard deviation of 0.37. Too few have this ion to give an error for those.", "standard potential against the hydrogen electrode, in V": {"ωB97M-V": 0.31, "PBE0-D3(BJ)": 0.17, "r²SCAN-D4": 0.07, "LC-ωPBE-D3(BJ)": 0.11, "CCSD(T)": 0.32}, "agreement": "The 5 methods agree in sign, and span 0.25, or 81% of ωB97M-V's value. They share the structures and the model of the water, whose errors aren't in that spread.", "in_another_continuum": {"ωB97M-V in C-PCM": 0.01}}], "free_energy's_parts_kJ_per_mol, with H₂ as the reductant": {"ωB97M-V energy in a vacuum": 3300.1, "ωB97M-V SMD solvation": -998.9, "the protons' cited hydration": -2225.1, "B3LYP-D4 nuclear motion, with spin and symmetry": -135.2, "total with no outer waters": -59.0, "ωB97M-V change to the model with outer waters": -23.7, "total with 12 outer waters": -82.7}, "species": [{"species": "[Te(OH)₆]", "spin": "singlet", "coordination_number": 6, "shape": "octahedral", "bonds_to_the_centre": [{"donor": "OH", "B3LYP-D4_lengths_Å": [1.961, 1.962, 1.97, 1.971, 1.977, 1.979], "ωB97M-V_bond_orders": [0.62, 0.62, 0.61, 0.61, 0.6, 0.6]}], "ωB97M-V_charges_e": {"Te": 2.83, "OH, on average": -0.47}, "most_positive_proton": {"on": "O", "ωB97M-V_charge_e": 0.418, "B3LYP-D4_bond_length_Å": 0.975}, "ωB97M-V_levels_eV": {"highest filled": -11.533, "lowest empty": -0.443}, "ωB97M-V_dipole_D": 5.81, "ωB97M-V_SMD_solvation_energy_kJ_per_mol": -108.5, "CCSD_T1_diagnostic": 0.0145, "B3LYP-D4_zero_point_energy_kJ_per_mol": 211.6, "B3LYP-D4_symmetric_stretch_of_the_bonds_to_the_centre_cm⁻¹": 566, "symmetry_number": 24, "searched": {"relaxations by the learned potential": 264, "constitutions ranked by DFT": 8, "forms that DFT began to relax": 5}, "B3LYP-D4_harmonic_wavenumbers_cm⁻¹": "155 166 173 184 193 221 224 239 253 254 263 281 289 295 311 545 546 566 581 590 592 987 989 1003 1015 1039 1049 3722 3725 3726 3729 3735 3737", "B3LYP-D4_atoms_Å": "Te 0.000 0.000 0.000; O 0.000 -1.962 0.023; O 1.761 0.122 0.876; O -0.786 -0.222 1.783; O -1.747 -0.089 -0.907; O -0.253 1.961 0.053; O 0.980 0.055 -1.718; H 0.422 -2.291 -0.791; H 2.460 0.195 0.200; H -1.036 0.651 2.136; H -2.070 0.813 -1.090; H 0.567 2.387 0.364; H 0.346 0.103 -2.457", "its_clusters_with_outer_waters": [{"hydrogen_bonds_given_to_the_outer_waters": 6, "hydrogen_bonds_taken_from_them": 5, "ωB97M-V_charge_on_them_e": 0.19, "B3LYP-D4_bonds_to_the_centre_Å": {"OH": [1.944, 1.964, 1.965, 1.973, 1.98, 1.989]}, "ωB97M-V_chemical_potential_less_that_with_no_outer_waters_kJ_per_mol": 2.3}, {"hydrogen_bonds_given_to_the_outer_waters": 6, "hydrogen_bonds_taken_from_them": 5, "ωB97M-V_charge_on_them_e": 0.19, "B3LYP-D4_bonds_to_the_centre_Å": {"OH": [1.947, 1.953, 1.965, 1.976, 1.978, 1.985]}, "ωB97M-V_chemical_potential_less_that_with_no_outer_waters_kJ_per_mol": -0.2}, {"hydrogen_bonds_given_to_the_outer_waters": 6, "hydrogen_bonds_taken_from_them": 4, "ωB97M-V_charge_on_them_e": 0.23, "B3LYP-D4_bonds_to_the_centre_Å": {"OH": [1.95, 1.958, 1.963, 1.971, 1.972, 1.998]}, "ωB97M-V_chemical_potential_less_that_with_no_outer_waters_kJ_per_mol": 4.2}], "the_first_cluster's_B3LYP-D4_atoms_Å": "Te 0.000 0.000 0.000; O -0.356 -1.854 -0.463; O 1.765 -0.471 0.746; O -0.803 -0.379 1.751; O -1.806 0.344 -0.736; O 0.178 1.910 0.526; O 0.818 0.291 -1.763; H 0.486 -2.343 -0.700; H 2.494 0.084 0.357; H -0.616 0.354 2.391; H -2.147 1.216 -0.418; H 0.967 2.371 0.117; H 0.724 1.234 -2.116; O 3.022 -1.143 -2.477; H 2.278 -0.549 -2.210; H 3.795 -0.806 -1.999; O 3.853 1.123 0.064; H 4.606 0.829 -0.470; H 4.198 1.273 0.987; O 2.191 0.226 3.412; H 1.997 -0.108 2.507; H 1.443 0.832 3.589; O 1.815 -3.250 -1.209; H 2.360 -2.554 -1.658; H 2.336 -3.521 -0.439; O 4.488 1.487 2.658; H 3.652 1.097 3.026; H 4.466 2.423 2.909; O -2.283 0.739 -3.419; H -1.524 0.474 -3.960; H -2.036 0.485 -2.499; O 2.272 3.226 -0.511; H 2.971 2.539 -0.359; H 2.541 4.009 -0.008; O -1.909 3.429 -2.692; H -2.135 2.533 -3.032; H -2.138 3.386 -1.740; O -0.113 1.836 3.282; H -0.881 2.337 3.647; H 0.035 2.179 2.377; O -2.291 2.975 0.064; H -1.377 2.831 0.398; H -2.821 3.263 0.823; O 0.759 2.722 -2.773; H 1.278 3.138 -2.053; H -0.159 3.082 -2.702; O -2.283 3.181 4.334; H -3.126 2.824 4.012; H -2.308 4.120 4.089"}, {"species": "[TeO₃]²⁻", "spin": "singlet", "coordination_number": 3, "shape": "trigonal pyramidal", "bonds_to_the_centre": [{"donor": "O", "B3LYP-D4_lengths_Å": [1.903, 1.904, 1.904], "ωB97M-V_bond_orders": [0.91, 0.91, 0.91]}], "ωB97M-V_charges_e": {"Te": 1.86, "O, on average": -1.29}, "ωB97M-V_levels_eV": {"highest filled": -8.458, "lowest empty": 1.069}, "ωB97M-V_dipole_D": 9.84, "ωB97M-V_SMD_solvation_energy_kJ_per_mol": -1015.0, "CCSD_T1_diagnostic": 0.0258, "B3LYP-D4_zero_point_energy_kJ_per_mol": 16.4, "B3LYP-D4_symmetric_stretch_of_the_bonds_to_the_centre_cm⁻¹": 694, "symmetry_number": 3, "searched": {"relaxations by the learned potential": 264, "constitutions ranked by DFT": 13, "forms that DFT began to relax": 9}, "other_forms": [{"form": "[TeO₂(OH)₂]²⁻", "spin": "singlet", "shape": "seesaw", "donors": {"O": 2, "OH": 2}, "free_energy_above_it_with_no_outer_waters_kJ_per_mol": {"ωB97M-V": 11.5, "PBE0-D3(BJ)": 12.3, "r²SCAN-D4": 9.1, "LC-ωPBE-D3(BJ)": 15.5}}], "B3LYP-D4_harmonic_wavenumbers_cm⁻¹": "243 246 280 640 641 694", "B3LYP-D4_atoms_Å": "Te 0.000 0.000 0.000; O 1.544 -1.097 0.191; O 0.703 1.417 -1.060; O -0.965 -0.977 -1.318", "forms_compared_with_outer_waters": {"about": "Each is from its own search, and as DFT left it. Their free energies are by ωB97M-V and B3LYP-D4's vibrations, since the learned potential's were in doubt here.", "forms": [{"form": "[TeO₃]²⁻", "spin": "singlet", "shape": "trigonal pyramidal", "donors": {"O": 3}, "free_energy_kJ_per_mol": 0}, {"form": "[TeO₂(OH)₂]²⁻", "spin": "singlet", "shape": "seesaw", "donors": {"O": 2, "OH": 2}, "free_energy_kJ_per_mol": 11}]}, "its_clusters_with_outer_waters": [{"hydrogen_bonds_given_to_the_outer_waters": 0, "hydrogen_bonds_taken_from_them": 8, "ωB97M-V_charge_on_them_e": -0.83, "B3LYP-D4_bonds_to_the_centre_Å": {"O": [1.898, 1.906, 1.907]}, "ωB97M-V_chemical_potential_less_that_with_no_outer_waters_kJ_per_mol": -60.5}, {"hydrogen_bonds_given_to_the_outer_waters": 0, "hydrogen_bonds_taken_from_them": 9, "ωB97M-V_charge_on_them_e": -0.89, "B3LYP-D4_bonds_to_the_centre_Å": {"O": [1.904, 1.905, 1.905]}, "ωB97M-V_chemical_potential_less_that_with_no_outer_waters_kJ_per_mol": -65.1}], "the_first_cluster's_B3LYP-D4_atoms_Å": "Te 0.000 0.000 0.000; O 1.800 -0.448 -0.443; O 0.115 1.899 -0.118; O -0.822 -0.382 -1.668; O 2.642 -2.967 -0.228; H 3.424 -2.906 0.340; H 2.305 -2.028 -0.294; O 0.606 5.020 -2.093; H -0.224 4.483 -2.051; H 1.306 4.337 -1.958; O 0.596 6.017 0.457; H 1.410 6.530 0.572; H 0.616 5.716 -0.490; O -1.511 3.286 -1.738; H -1.531 2.688 -2.519; H -0.964 2.762 -1.087; O -1.243 1.284 -3.662; H -1.068 0.642 -2.906; H -2.049 0.956 -4.088; O 3.305 2.910 2.211; H 3.457 2.894 3.168; H 2.352 3.180 2.107; O 3.202 0.586 -2.476; H 4.094 0.584 -2.068; H 2.626 0.172 -1.772; O 5.579 0.602 -0.915; H 4.986 0.567 -0.116; H 5.966 1.490 -0.900; O 2.272 2.979 -1.326; H 2.654 2.246 -1.858; H 1.503 2.546 -0.863; O 3.810 0.388 1.133; H 3.013 0.115 0.599; H 3.593 1.275 1.503; O 0.709 3.584 1.854; H 0.675 4.452 1.392; H 0.452 2.916 1.156; O -1.379 -2.928 -2.200; H -2.344 -2.978 -2.255; H -1.185 -1.971 -1.978"}], "run_times": ["a search by a learned potential (OrbMol-v2, with a cheap continuum), with single points by B3LYP-D4 in C-PCM water in PySCF, 3 runs (3 to 13 atoms): 18 to 86 s each on 8 vCPUs (AMD EPYC).", "relaxation of the likeliest forms by B3LYP-D4 in C-PCM water, in PySCF (13 atoms): 167 s on 8 vCPUs (AMD EPYC).", "a search by a learned potential (OrbMol-v2, with a cheap continuum), with single points and forces by B3LYP-D4 in C-PCM water in PySCF, 2 runs (13 atoms): 91 to 173 s each on 8 vCPUs (AMD EPYC, Intel Xeon).", "relaxation of the likeliest forms by B3LYP-D4 in C-PCM water, in PySCF, 3 runs (3 to 10 atoms): 17 to 198 s each on 4 vCPUs (AMD EPYC).", "vibrations by B3LYP-D4 in C-PCM water, in PySCF, 4 runs (2 to 7 atoms): 5 to 76 s each on 4 vCPUs (AMD EPYC, Intel Xeon).", "def2-TZVPD single points in PySCF, in four functionals in SMD water, and in ωB97M-V also in C-PCM and a vacuum, 8 runs (2 to 13 atoms): 5 to 299 s each on 4 vCPUs (AMD EPYC, Intel Xeon).", "vibrations by B3LYP-D4 in C-PCM water, in PySCF (13 atoms): 140 s on 16 vCPUs (AMD EPYC).", "a search of outer waters by a learned potential (OrbMol-v2, with a cheap continuum), 7 runs (40 to 49 atoms): 339 to 899 s each on 32 vCPUs (AMD EPYC, Intel Xeon).", "relaxation with outer waters by B3LYP-D4 in C-PCM water, in PySCF, 7 runs (40 to 49 atoms): 446 to 1,383 s each on 16 vCPUs (AMD EPYC, Intel Xeon).", "vibrations with outer waters by B3LYP-D4 in C-PCM water, in PySCF, 10 runs (40 to 49 atoms): 1,206 to 1,888 s each on 32 vCPUs (AMD EPYC).", "def2-TZVPD single points in PySCF, in three functionals in SMD water, 5 runs (43 to 49 atoms): 569 to 1,271 s each on 16 vCPUs (AMD EPYC).", "a search for forms with more bound waters by a learned potential (OrbMol-v2, with a cheap continuum), with single points by B3LYP-D4 in C-PCM water in PySCF (13 atoms): 59 s on 8 vCPUs (AMD EPYC).", "def2-TZVPD single points in PySCF, in three functionals in SMD water, 2 runs (40 atoms): 1,002 to 1,133 s each on 8 vCPUs (AMD EPYC).", "relaxation by B3LYP-D4 in C-PCM water, in PySCF (2 atoms): 17 s on 4 vCPUs (AMD EPYC)."]}